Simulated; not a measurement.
{"formula": "Rb2Ni3Se4", "space_group": "Fddd", "property": "elastic stiffness", "method": {"name": "r²SCAN, from the stresses under strains of about 1% with the atoms relaxed, at 0 K", "program": "dft", "known_error": "In our tests of r²SCAN on semiconductors and insulators without moments, the bulk modulus was typically 6% from the measured one (167 crystals), and the shear modulus 4%, mostly too high (57)."}, "notes": ["The constants are the independent ones, in Voigt's notation, with x along a and y in the plane of a and b.", "The first three moduli are a polycrystal's, as Hill's means of Reuss's and Voigt's bounds, and they give the sound speeds and the Debye temperature. The hydrostatic bulk modulus is a single crystal's, in the limit of zero pressure. The minimum conductivity is Cahill's estimate of what vibrations alone would carry in the same solid fully disordered, at high temperature, and isn't the crystal's.", "An elastically stable crystal can still have unstable vibrations."], "caution": "Some of these results are doubtful; see the notes after them.", "values": {"bulk_modulus_GPa": 24.6, "shear_modulus_GPa": 11.1, "young_modulus_GPa": 28.9, "poisson_ratio": 0.3, "elastically_stable": true, "elastic_constants_GPa": {"C11": 64.8, "C12": 34.6, "C13": 10.9, "C22": 63.4, "C23": 9.8, "C33": 23.3, "C44": 7.8, "C55": 5.8, "C66": 16.4}, "density_g_per_cm3": 4.9, "hydrostatic_bulk_modulus_GPa": 20.1, "bulk_modulus_bounds_GPa": [20.1, 29.1], "shear_modulus_bounds_GPa": [9.7, 12.4], "universal_anisotropy_index": 1.8, "bulk_over_shear_modulus": 2.22, "young_moduli_along_x_y_z_GPa": [44.5, 44.2, 21.1], "linear_compressibilities_along_x_y_z_per_TPa": [5.37, 7.06, 37.4], "longitudinal_sound_speed_km_per_s": 2.83, "transverse_sound_speed_km_per_s": 1.5, "mean_sound_speed_km_per_s": 1.68, "debye_temperature_K": 171, "minimum_lattice_thermal_conductivity_W_per_m_K": 0.38}, "structure": {"origin_choice": 2, "cell": {"a": 6.056, "b": 10.578, "c": 28.05}, "sites": [["Rb", "16g", 0.125, 0.125, 0.5478], ["Ni", "8a", 0.125, 0.125, 0.125], ["Ni", "16g", 0.125, 0.125, 0.3746], ["Se", "32h", 0.1224, 0.2913, 0.0706]], "relaxed_in": "r²SCAN", "starting_structure": "a calculated one from the Materials Project"}, "ground_state": {"method": "r²SCAN", "program": "dft", "energy_above_hull_meV_per_atom": 0, "magnetic_order": "none"}, "notes_on_the_results": {"notes": ["The crystal is so anisotropic that its polycrystal's bulk modulus, and what follows from that, is only a rough guide.", "The remaining notes are on the crystal's structure and ground state.", "At its size, the gap in r²SCAN is typically 20 to 40% too narrow, by our tests, and can be under half the real one."]}, "run_times": {"this_property": ["r²SCAN relaxation in a fixed cell for the elastic constants, 7 runs (18 atoms, 120 k-points): from 13 s (1 step) to 67 s (4 steps) on 16 vCPUs, summing to 5.1 min.", "r²SCAN single point for the elastic constants (18 atoms, 120 k-points): 9 s on 16 vCPUs (AMD EPYC).", "Together these used 84 vCPU-minutes."]}}